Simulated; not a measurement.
{"formula": "Mn3Ni4Ge4", "space_group": "Immm", "property": "relaxed structure and formation energy", "method": {"name": "r²SCAN", "program": "dft", "known_error": "On magnetic metals in our tests, it missed measured formation enthalpies by 0.08 eV per atom and volumes by 2% on average. Its competing phases and elements may have used any of our builds. Put on one zero, their energies agreed within 0.13 meV per atom in nine of ten, but about one magnetic run in fifty ended in another state."}, "notes": ["A learned potential took the relaxation's first steps, and DFT finished it. No distortion of lower symmetry was looked for, except any that an order of spins or orbitals brings, so the crystal may be unstable against one.", "The hull is built from a list of measured and predicted phases of these elements, in the same method. Most of those were relaxed by a learned potential and then loosely by DFT, which in a few left the potential's cell as it was.", "In our tests the cohesive energies of 22 transition metals missed by 0.4 eV per atom on average, and a compound carries its elements' errors in proportion.", "The states at the Fermi level are averaged over about 0.1 eV.", "A label such as Mn1 counts that element's sites, in the structure's order.", "The formation energy is relative to antiferromagnetic δ-Mn (lower in r²SCAN than its usual form), ferromagnetic fcc Ni and diamond Ge.", "Our list of phases has no other structure of this formula, so none was compared.", "r²SCAN can give a metal moments that are too large, or that the real one lacks, and can choose the wrong order."], "structure": {"cell": {"a": 3.738, "b": 6.606, "c": 12.231}, "sites": [["Mn", "2a", 0, 0, 0], ["Mn", "4j", 0.5, 0, 0.3771], ["Ni", "8l", 0, 0.3009, 0.3215], ["Ge", "4h", 0, 0.1971, 0.5], ["Ge", "4i", 0, 0, 0.2181]], "relaxed_in": "r²SCAN", "before_relaxation": {"source": "a calculated one from the Alexandria database", "space_group": "Immm", "cell": {"a": 3.732, "b": 6.682, "c": 12.142}, "sites": [["Mn", "2a", 0, 0, 0], ["Mn", "4j", 0.5, 0, 0.3797], ["Ni", "8l", 0, 0.3011, 0.3212], ["Ge", "4h", 0, 0.1966, 0.5], ["Ge", "4i", 0, 0, 0.2178]]}}, "values": {"formation_energy_eV_per_atom": -0.256, "energy_above_hull_meV_per_atom": 65, "cohesive_energy_eV_per_atom": 4.24, "band_gap_eV": 0.0, "states_at_fermi_level_per_eV_per_atom": 0.44, "unenhanced_sommerfeld_coefficient_mJ_per_K2_per_mol_of_atoms": 1.05, "density_g_per_cm3": 7.59, "volume_Å3_per_atom": 13.73, "magnetic_order": "ferromagnetic", "kind_of_order_is_decided_in_this_method": true, "net_moment_μB_per_formula_unit": 11.5, "dimensions_of_bonding": 3, "is_polar": false, "nearest_neighbours_Å": {"Ni–Ge": 2.29, "Mn–Ge": 2.67}, "neighbours": {"Mn1": "6 Ge (2 at 2.67 and 4 at 2.74 Å) and 8 Ni at 3.16 Å", "Mn2": "6 Ge (2 at 2.70 and 4 at 2.73 Å), 6 Ni (2 at 2.76 and 4 at 2.81 Å) and 1 Mn at 3.01 Å", "Ni": "4 Ge (1 at 2.29, 2 at 2.34 and 1 at 2.36 Å), 3 Ni (1 at 2.63 and 2 at 2.65 Å) and 5 Mn (1 at 2.76, 2 at 2.81 and 2 at 3.16 Å)", "Ge1": "2 Ni at 2.29 Å (145° apart), 1 Ge at 2.60 Å and 6 Mn (4 at 2.73 and 2 at 2.74 Å)", "Ge2": "6 Ni (4 at 2.34 and 2 at 2.36 Å) and 3 Mn (1 at 2.67 and 2 at 2.70 Å)"}, "lowest_mixture_of_other_formulas": [{"formula": "MnNiGe", "space_group": "P-62m", "share_of_atoms": 0.818, "formation_energy_eV_per_atom": -0.334, "structure_is_from": "our own calculations"}, {"formula": "NiGe", "space_group": "Pnma", "share_of_atoms": 0.182, "formation_energy_eV_per_atom": -0.263, "structure_is_from": "the Materials Project"}], "energy_above_that_mixture_meV_per_atom": 65}, "run_times": {"relaxation_and_ground_state": ["The learned potential PET-OMat, first guess at the structure, which DFT may not use (11 atoms): 10 s on 4 vCPUs (AMD EPYC).", "r²SCAN single point, 5 runs (11 atoms, spin-polarised): from 20 s (64 k-points) to 56 s (240 k-points, light settings) on 4 vCPUs (Intel Xeon), summing to 3.0 min.", "r²SCAN single point, 14 runs (spin-polarised): from 10 s (22 atoms, 144 k-points, light settings) to 3.4 min (44 atoms, 192 k-points) on 16 vCPUs, summing to 9.8 min.", "r²SCAN relaxation, 4 runs (spin-polarised): from 8 s (11 atoms, 240 k-points, 5 steps) to 92 s (44 atoms, 72 k-points, 5 steps) on 16 vCPUs, summing to 3.0 min.", "r²SCAN single point with band energies (11 atoms, 768 k-points, bands at 263 k-points, spin-polarised): 37 s on 16 vCPUs (Intel Xeon).", "Together these used 3.8 vCPU-hours."]}}